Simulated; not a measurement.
{"formula": "C10H22Br2N4O2", "space_group": "P-1", "property": "relaxed structure and formation energy", "method": {"name": "r²SCAN+rVV10", "program": "dft", "known_error": "On molecular and organic crystals with hydrogen in our tests, none with a Hubbard U, it put 14 formation energies 0.1 eV per atom below their measured enthalpies, and made volumes 5% too small, on average. Its competing phases and elements may have used any of our builds. Put on one zero, their energies agreed within 0.13 meV per atom in nine of ten, but about one magnetic run in fifty ended in another state."}, "notes": ["The hull is built from a list of measured and predicted phases of these elements, in the same method. Most of those were relaxed by a learned potential and then loosely by DFT, which in a few left the potential's cell as it was.", "The formation energy leaves out zero-point energy, which matters with so much hydrogen, and in our tests those of compounds rich in N–H bonds lay 0.06 to 0.19 eV per atom below their measured enthalpies.", "The cohesive energy is relative to free atoms, and not to free molecules.", "An organic compound can lie far above the hull and still keep, since its bonds change only over high barriers.", "The groups are judged by their atoms' distances, and leave out bonds to metals.", "A label such as C1 counts that element's sites, in the structure's order.", "The formation energy is relative to graphite, H₂ molecules, O₂ molecules, N₂ molecules and solid Br₂.", "Our list of phases has no other structure of this formula, so none was compared.", "In a crystal of molecules, the gap in r²SCAN+rVV10 was typically 35 to 45% narrower than by G₀W₀ in our tests."], "structure": {"cell": {"a": 5.119, "b": 8.01, "c": 9.551, "alpha": 108.41, "beta": 103.66, "gamma": 98.34}, "sites": [["C", "2i", 0.0424, 0.1527, 0.336], ["C", "2i", 0.1655, 0.0221, 0.7005], ["C", "2i", 0.2468, 0.1416, 0.8688], ["C", "2i", 0.3215, 0.7144, 0.788], ["C", "2i", 0.3966, 0.6307, 0.9097], ["H", "2i", 0.0224, 0.8216, 0.8804], ["H", "2i", 0.0685, 0.2466, 0.4521], ["H", "2i", 0.0969, 0.3749, 0.2687], ["H", "2i", 0.0629, 0.0985, 0.6365], ["H", "2i", 0.2436, 0.1279, 0.3298], ["H", "2i", 0.2189, 0.5281, 0.8982], ["H", "2i", 0.3161, 0.6222, 0.6746], ["H", "2i", 0.3452, 0.9982, 0.6614], ["H", "2i", 0.3668, 0.7633, 0.136], ["H", "2i", 0.4727, 0.841, 0.8193], ["H", "2i", 0.4394, 0.4372, 0.113], ["O", "2i", 0.0752, 0.1483, 0.9419], ["N", "2i", 0.0421, 0.7526, 0.7733], ["N", "2i", 0.49, 0.7627, 0.0665], ["Br", "2i", 0.2895, 0.665, 0.3601]], "relaxed_in": "r²SCAN+rVV10", "before_relaxation": {"source": "a measured one from the Crystallography Open Database", "space_group": "P-1", "cell": {"a": 5.285, "b": 8.072, "c": 9.542, "alpha": 109.13, "beta": 104.19, "gamma": 97.99}, "sites": [["C", "2i", 0.0394, 0.1493, 0.3345], ["C", "2i", 0.17, 0.0213, 0.702], ["C", "2i", 0.2639, 0.1408, 0.8732], ["C", "2i", 0.3079, 0.7084, 0.7846], ["C", "2i", 0.3828, 0.6273, 0.9077], ["H", "2i", 0.032, 0.817, 0.862], ["H", "2i", 0.07, 0.2303, 0.441], ["H", "2i", 0.08, 0.35, 0.258], ["H", "2i", 0.0941, 0.0885, 0.6415], ["H", "2i", 0.2076, 0.1176, 0.3273], ["H", "2i", 0.2264, 0.5403, 0.8976], ["H", "2i", 0.302, 0.623, 0.6842], ["H", "2i", 0.3232, 0.988, 0.6711], ["H", "2i", 0.39, 0.758, 0.13], ["H", "2i", 0.4445, 0.8168, 0.8109], ["H", "2i", 0.4792, 0.4368, 0.1111], ["O", "2i", 0.11, 0.1471, 0.9523], ["N", "2i", 0.0418, 0.7541, 0.7732], ["N", "2i", 0.4803, 0.7623, 0.0663], ["Br", "2i", 0.2896, 0.6648, 0.3586]]}}, "values": {"formation_energy_eV_per_atom": -0.333, "energy_above_hull_meV_per_atom": 116, "cohesive_energy_eV_per_atom": 4.24, "band_gap_eV": 4.76, "gap_is_direct": false, "least_direct_gap_eV": 4.83, "density_g_per_cm3": 1.85, "volume_Å3_per_atom": 8.77, "magnetic_order": "none", "covalent_groups_of_non_metals_per_formula_unit": {"C10H22N4O2": 1}, "dimensions_of_bonding": 0, "is_polar": false, "nearest_neighbours_Å": {"H–N": 1.02, "C–H": 1.09, "C–O": 1.24, "H–Br": 2.19}, "neighbours": {"C1, C4 and C5": "2 H at 1.09 Å (108 to 109° apart), 1 N at 1.45 to 1.49 Å and 1 C at 1.52 Å (N–C–C 111 to 113°)", "C2": "2 H at 1.09 and 1.10 Å (107° apart) and 2 C at 1.51 and 1.52 Å (C–C–C 112°)", "C3": "1 O at 1.24 Å, 1 N at 1.34 Å (O–C–N 123°) and 1 C at 1.51 Å", "H1": "1 N at 1.03 Å, facing 1 O at 1.84 Å (N–H···O 157°)", "H2, H4, H5, H6, H7, H8, H10 and H11": "1 C at 1.09 to 1.10 Å", "H3": "1 N at 1.05 Å, facing 1 Br at 2.19 Å (N–H···Br 165°)", "H9": "1 N at 1.02 Å, facing 1 O at 2.48 Å (N–H···O 116°)", "O": "1 C at 1.24 Å", "N1": "2 H at 1.03 and 1.05 Å (106° apart) and 2 C at 1.49 Å (C–N–C 115°)", "N2": "1 H at 1.02 Å and 2 C at 1.34 and 1.45 Å (C–N–C 121°)", "Br": "1 H at 2.19 Å"}, "lowest_mixture_of_other_formulas": [{"formula": "NH3·H2O", "space_group": "Pbca", "share_of_atoms": 0.35, "formation_energy_eV_per_atom": -0.675}, {"formula": "NH4Br", "space_group": "P-43m", "share_of_atoms": 0.3, "formation_energy_eV_per_atom": -0.6, "structure_is_from": "the Materials Project"}, {"formula": "C", "share_of_atoms": 0.225}, {"formula": "CH4", "space_group": "I-43m", "share_of_atoms": 0.125, "formation_energy_eV_per_atom": -0.258, "structure_is_from": "the Materials Project"}], "energy_above_that_mixture_meV_per_atom": 116}, "measured": ["Measured at 112 K: a = 5.285 Å, b = 8.072 Å, c = 9.542 Å, α = 109.13°, β = 104.19° and γ = 97.99° (New J. Chem., 2000; COD 7051360). The relaxed volume is 3.1% smaller. In the measured cell, the relaxed fractional coordinates put every atom within 0.22 Å of its measured place.", "Measured: volume 9.05 Å³/atom (112 K, diffraction)."], "notes_on_the_results": {"notes": ["DFT reaches this structure both by itself and after a learned potential has taken the relaxation's first steps. No distortion of lower symmetry was looked for, except any that an order of spins or orbitals brings, so the crystal may be unstable against one.", "The strongest bonds, judged by their lengths, form separate C₁₀H₂₂O₂N₄ groups and single Br atoms, and the shortest contact between those is H–O at 1.84 Å. That joins two of one kind of part, and not parts of different kinds. Between atoms other than H it is O–N at 2.82 Å.", "No moments survive from a start with parallel spins.", "The band gap is indirect, from a point near k = (0.09, −0.5, 0.16) to the zone-boundary point k = (0.5, 0, 0). The least direct gap lies at a point near k = (0.35, 0.31, −0.08). Here k is in the reciprocal axes of the conventional cell."]}, "run_times": {"relaxation_and_ground_state": ["The learned potential PET-MAD, first guess at the structure, which DFT may not use (40 atoms): 32 s on 4 vCPUs (AMD EPYC).", "r²SCAN+rVV10 single point, 2 runs (40 atoms, 36 k-points, spin-polarised): 11 s each on 16 vCPUs (AMD EPYC).", "r²SCAN+rVV10 relaxation, 4 runs (40 atoms): from 13 s (24 k-points, 10 steps) to 24 s (36 k-points, 15 steps) on 16 vCPUs (AMD EPYC), summing to 67 s.", "r²SCAN+rVV10 single point with band energies, 3 runs (40 atoms, 36 k-points): from 7 s (bands at 15 k-points) to 12 s (bands at 53 k-points) on 16 vCPUs (AMD EPYC), summing to 29 s.", "Together these used 34 vCPU-minutes."]}}